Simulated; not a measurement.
{"formula": "AgS2", "space_group": "P2/c", "property": "band gap", "method": {"name": "HSE06, without phonons or spin–orbit coupling", "program": "dft", "known_error": "In our tests HSE06 closed several narrow gaps, of up to 0.3 eV, and an optical one of 0.75 eV. A zero can also be false where the real crystal has a lower symmetry."}, "notes": ["The calculation keeps the crystal's symmetry, so it could miss a gap that needs orbitals or charges to order, or atoms to pair.", "The remaining notes are on the crystal's structure and ground state.", "r²SCAN puts Cu's and Ag's filled d levels too high, so such a compound's gap is typically 0.6 to 1.1 eV too narrow, and can close."], "caution": "The crystal's structure or ground state is in some doubt; see the notes after the results.", "structure": {"cell": {"a": 8.118, "b": 4.154, "c": 8.753, "beta": 121.64}, "sites": [["Ag", "2a", 0, 0, 0], ["Ag", "2f", 0.5, 0.4947, 0.25], ["S", "4g", 0.2095, 0.3507, 0.4524], ["S", "4g", 0.284, 0.0882, 0.3006]], "relaxed_in": "r²SCAN", "starting_structure": "a calculated one from the Alexandria database"}, "values": {"band_gap_eV": 0.0}, "ground_state": {"method": "r²SCAN", "program": "dft", "energy_above_hull_meV_per_atom": 72, "band_gap_eV": 0.0, "magnetic_order": "none"}, "notes_on_the_results": {"notes": ["The bands touch, cross or nearly do, so any gap is under 0.05 eV.", "The band edges aren't followed once the gap has closed, so how far the bands overlap or have crossed is unknown.", "The remaining notes are on the crystal's structure and ground state.", "The crystal lies 72 meV per atom above another structure of this formula, one built by analogy in space group Pa-3."]}, "run_times": {"this_property": ["HSE06 single point with band energies (12 atoms, 72 k-points, bands at 10 k-points): 34 s on 16 vCPUs (AMD EPYC).", "HSE06 single point (12 atoms, 72 k-points): 20 s on 16 vCPUs (AMD EPYC).", "Together these used 14 vCPU-minutes."]}}